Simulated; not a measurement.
{"material": "amorphous SiO₂/largely crystalline HfO₂ with an oxide layer of 75% Ta and 25% Pr", "family": "dipole layers between amorphous silica and largely crystalline hafnia", "design": {"dopant": "Pr", "codopant": "Ta", "share": 75}, "added_cations_1e14_per_cm2": {"Pr": 1.81, "Ta": 5.44}, "method": "Learned potentials made this structure. NEP89 quenched the two films, and PET-MAD relaxed them, and then, with every mass set to 25 u, melted the middle of the stack at 5000 K, held it at 3200 K for 4.5 ps, cooled it to 1400 K in 9 ps and then to 100 K, and relaxed it. r²SCAN in our DFT code at 500 eV (PAW, Γ point, dipole correction) then relaxed it for up to 12 steps, towards 0.12 eV/Å. Atoms tagged 0 stayed where the potentials put them, and those tagged 2 moved as one body. The undoped stacks' and crystalline oxides' values were calculated beforehand in our DFT code, with the same PAW files. A threshold shift is the vacuum step of a blank, which is the same stack with a layer of HfO₂, less this stack's. The learned potential is poor for open 4f shells, so it melted La in place of Pr, and only the DFT relaxation tells the two apart. There Pr is trivalent, with its 4f electrons held in the core, so their levels are left out of the gap.", "check_against_measurements": "This method missed its check: for six elements, differences between mean shifts were 0.32 V off, where 0.25 was allowed and predicting no change gives 0.44. That supports a large change's direction, and not its size. The other quantities are unchecked. No measured shift was compared for Pr.", "limits": "There is no silicon channel, gate metal or fixed charge, and the layer was put at the interface by hand. The potentials have no explicit long-range electrostatics. PET-MAD's energies favour large dipoles more than r²SCAN's do, so it probably exaggerates differences between layers. The slab's free faces can set its gap. The melt's height is fixed by an assumed volume for each oxide, which the added thickness mostly repeats.", "note": "This is one small glass. Its step scatters from glass to glass by 0.6 to 1.2 V, depending on the layer, so only the mean of many is a prediction. A state's shares are as our DFT code divides it among the atoms, and another division would give other shares.", "caution": "Some of these results are doubtful; see the notes after them.", "zero_of_the_shifts": "The blank only adds HfO₂ to HfO₂, which should shift nothing, yet its vacuum step lies 0.26 ± 0.05 V from that of the stack with no layer, for an unknown cause. So the zero of these shifts is unsure by about that much, and those from the blank were mostly more negative than the measured ones. This layer's mean shift is negative from the blank and positive from the stack with no layer, so the calculation doesn't show which way it moves a threshold.", "threshold_shift_of_all_cells_V": {"mean": -0.26, "standard_error": 0.074, "cells": 127, "mean_from_the_stack_with_no_layer": 0.009}, "r2SCAN": {"vacuum_step_hafnia_less_silica_eV": 0.045, "slab_gap_eV": 3.746, "highest_filled_state_shares": {"O": 0.95, "Si": 0.0, "Hf": 0.05, "Pr": 0.0, "Ta": 0.0}, "lowest_empty_state_shares": {"O": 0.37, "Si": 0.01, "Hf": 0.08, "Pr": 0.03, "Ta": 0.52}, "threshold_shift_V": -1.722, "largest_force_left_eV_per_angstrom": 1.458, "dopants": {"Pr": {"effective_coordination_number": 5.14, "oxygen_bond_angstrom": 2.352, "share_of_its_oxygens_on_Si": 0.22, "share_of_its_oxygens_on_Hf": 0.11}, "Ta": {"effective_coordination_number": 4.82, "oxygen_bond_angstrom": 1.932, "share_of_its_oxygens_on_Si": 0.04, "share_of_its_oxygens_on_Hf": 0.65}}, "Si_O_Si_bridges": 47, "oxygens_on_one_Si": 2, "O_O_bonds": 0}, "structure_from_the_learned_potentials": {"cell_angstrom": [10.5, 10.5, 30.0], "elements": "O O O O Si O O Si Si Si O O Si O O O O Si Si O O O O O Si Si O Si O O O O O Si Si Si O Si Si Si Si O O O O O O Si O O O O O O O O O O Si Si Si O O Si O O Si O O O Si O O O Hf O O Hf O O O Hf O O Hf O Hf Hf O O O O Hf Hf Hf O O O Hf Hf O O O O O O O Hf Hf Hf Hf O O Hf Hf O O O O Hf O O Hf Hf O Hf O Hf O O O Hf O O O O O O Hf O O O O O Pr O O O O O O O Ta O O O O Pr Ta O O O Ta O Ta O O Ta O Ta", "tags": "01001011111001110110111010011010100000000111001001101010000100000110111021211212122221222112111221122222221111111222111112112112121212122222121111111111111111111111111111", "positions_angstrom": [[6.782, 2.084, 7.589], [9.466, 8.57, 10.586], [2.41, 1.189, 8.386], [6.141, 0.869, 5.349], [1.249, 6.434, 12.026], [6.708, 7.78, 6.618], [4.151, 1.466, 18.997], [10.374, 1.019, 11.529], [10.112, 5.347, 9.866], [6.556, 8.515, 11.961], [2.773, 2.891, 12.454], [4.824, 8.987, 5.47], [7.979, 6.825, 7.036], [5.219, 2.178, 12.046], [4.606, 6.137, 10.097], [0.83, 6.245, 10.469], [10.348, 5.186, 8.271], [2.483, 0.373, 9.81], [8.355, 7.583, 9.915], [9.706, 1.882, 7.992], [1.351, 0.858, 10.902], [8.044, 8.502, 12.764], [8.709, 6.062, 10.339], [5.014, 4.557, 7.786], [5.303, 0.788, 11.236], [10.426, 5.354, 6.656], [1.465, 5.712, 6.204], [10.203, 3.948, 12.425], [2.16, 9.34, 9.41], [2.702, 5.34, 8.481], [10.005, 4.005, 10.795], [10.083, 3.88, 6.099], [10.378, 2.282, 12.559], [9.359, 0.531, 8.826], [7.016, 2.098, 5.976], [4.957, 0.007, 6.077], [5.346, 5.989, 5.528], [6.513, 0.741, 8.446], [1.21, 9.049, 8.109], [5.143, 7.518, 6.137], [9.977, 2.309, 6.445], [5.423, 7.413, 12.36], [10.078, 10.227, 12.54], [0.897, 5.019, 12.765], [9.336, 6.486, 6.16], [7.905, 10.429, 8.464], [3.816, 0.384, 10.708], [2.366, 6.455, 7.354], [0.948, 1.643, 6.11], [6.925, 8.121, 10.421], [6.184, 1.112, 9.947], [7.331, 5.355, 7.225], [0.932, 9.707, 15.088], [8.602, 1.874, 5.636], [3.995, 3.619, 10.116], [1.222, 7.476, 7.9], [6.362, 3.542, 5.576], [3.753, 7.246, 7.0], [2.174, 0.802, 6.79], [4.385, 6.306, 11.722], [5.979, 4.816, 6.506], [10.334, 9.829, 8.385], [5.356, 10.391, 7.675], [4.13, 4.898, 9.102], [1.809, 9.721, 6.762], [2.839, 6.774, 12.094], [4.112, 3.386, 11.768], [3.577, 0.885, 5.97], [9.289, 1.0, 10.371], [4.651, 4.829, 12.347], [9.605, 8.665, 12.192], [8.545, 7.534, 8.355], [7.706, 5.578, 22.824], [0.851, 1.665, 19.059], [2.454, 6.697, 23.121], [2.621, 6.786, 21.067], [0.888, 6.6, 19.255], [9.456, 1.445, 23.122], [6.13, 9.503, 20.643], [7.704, 8.104, 22.632], [9.504, 4.182, 19.95], [4.204, 4.113, 24.221], [4.196, 2.857, 22.638], [5.955, 8.07, 24.584], [2.454, 1.448, 23.122], [4.259, 4.255, 19.057], [5.956, 6.696, 23.116], [4.204, 9.362, 24.219], [2.457, 5.263, 24.651], [8.864, 7.123, 18.756], [6.864, 4.522, 16.013], [0.702, 8.103, 22.635], [7.692, 8.023, 20.352], [2.473, 0.166, 19.329], [4.056, 2.835, 20.518], [5.958, 5.261, 24.644], [0.703, 2.854, 22.64], [2.497, 1.548, 20.963], [6.038, 0.275, 19.129], [5.956, 1.446, 23.121], [9.456, 2.818, 24.592], [2.452, 8.07, 24.59], [5.955, 0.01, 24.647], [2.456, 0.012, 24.648], [4.204, 0.331, 22.829], [7.704, 2.854, 22.637], [6.933, 4.338, 19.036], [10.11, 5.685, 17.964], [7.819, 3.09, 20.4], [0.626, 3.122, 20.471], [4.307, 8.14, 20.558], [5.978, 6.949, 21.03], [4.094, 1.004, 14.895], [0.705, 9.359, 24.22], [7.706, 9.358, 24.218], [9.456, 0.008, 24.649], [3.862, 7.015, 18.928], [9.474, 9.442, 20.512], [5.416, 0.007, 17.152], [9.393, 0.407, 19.109], [9.402, 6.975, 21.122], [7.706, 0.329, 22.83], [2.608, 5.55, 19.429], [4.807, 7.974, 17.31], [9.454, 8.067, 24.587], [0.545, 8.143, 20.524], [5.309, 2.771, 16.982], [7.707, 4.112, 24.217], [5.929, 2.002, 20.877], [9.454, 5.261, 24.646], [2.324, 0.546, 17.219], [0.706, 4.11, 24.224], [2.392, 4.108, 20.842], [5.954, 2.821, 24.589], [2.978, 8.443, 16.552], [0.706, 0.327, 22.829], [0.707, 5.576, 22.831], [2.454, 2.821, 24.594], [9.457, 6.695, 23.118], [4.196, 8.106, 22.635], [9.481, 1.747, 20.902], [4.204, 5.58, 22.83], [7.705, 1.611, 19.055], [4.204, 9.475, 18.985], [9.291, 0.348, 15.185], [2.702, 2.89, 16.64], [5.938, 10.022, 12.054], [4.823, 5.963, 16.887], [9.058, 4.373, 13.504], [9.917, 1.059, 17.232], [8.666, 6.161, 16.442], [0.685, 6.924, 16.726], [7.944, 7.841, 17.119], [0.267, 7.626, 12.655], [8.149, 2.358, 15.177], [0.8, 9.39, 18.577], [6.46, 7.64, 18.536], [2.19, 1.168, 13.809], [5.689, 4.486, 17.604], [0.637, 2.04, 15.236], [9.946, 3.91, 16.7], [7.827, 9.669, 18.534], [0.946, 2.461, 17.087], [6.449, 8.143, 16.032], [8.53, 4.098, 15.372], [2.325, 9.269, 20.725], [1.18, 4.164, 18.47], [1.147, 8.74, 16.687], [9.358, 8.917, 16.454], [4.103, 1.33, 16.692]]}, "structure_after_r2SCAN": {"cell_angstrom": [10.5, 10.5, 30.0], "elements": "O O O O Si O O Si Si Si O O Si O O O O Si Si O O O O O Si Si O Si O O O O O Si Si Si O Si Si Si Si O O O O O O Si O O O O O O O O O O Si Si Si O O Si O O Si O O O Si O O O Hf O O Hf O O O Hf O O Hf O Hf Hf O O O O Hf Hf Hf O O O Hf Hf O O O O O O O Hf Hf Hf Hf O O Hf Hf O O O O Hf O O Hf Hf O Hf O Hf O O O Hf O O O O O O Hf O O O O O Pr O O O O O O O Ta O O O O Pr Ta O O O Ta O Ta O O Ta O Ta", "tags": "01001011111001110110111010011010100000000111001001101010000100000110111021211212122221222112111221122222221111111222111112112112121212122222121111111111111111111111111111", "positions_angstrom": [[6.782, 2.084, 7.589], [9.505, 8.515, 10.587], [2.41, 1.189, 8.386], [6.141, 0.869, 5.349], [1.265, 6.391, 12.038], [6.708, 7.78, 6.618], [4.501, 1.326, 18.871], [10.458, 0.922, 11.531], [10.123, 5.314, 9.874], [6.578, 8.491, 11.953], [2.765, 3.001, 12.339], [4.824, 8.987, 5.47], [7.979, 6.825, 7.036], [5.211, 2.151, 12.047], [4.594, 6.149, 10.076], [0.831, 6.22, 10.478], [10.348, 5.186, 8.271], [2.536, 0.335, 9.797], [8.375, 7.552, 9.92], [9.706, 1.882, 7.992], [1.406, 0.766, 10.875], [8.06, 8.422, 12.745], [8.709, 6.021, 10.322], [5.014, 4.557, 7.786], [5.332, 0.766, 11.234], [10.426, 5.354, 6.656], [1.465, 5.712, 6.204], [10.247, 3.853, 12.392], [2.214, 9.31, 9.364], [2.702, 5.34, 8.481], [10.035, 3.952, 10.765], [10.083, 3.88, 6.099], [10.482, 2.204, 12.518], [9.359, 0.531, 8.826], [7.016, 2.098, 5.976], [4.957, 0.007, 6.077], [5.346, 5.989, 5.528], [6.513, 0.741, 8.446], [1.21, 9.049, 8.109], [5.143, 7.518, 6.137], [9.977, 2.309, 6.445], [5.419, 7.417, 12.33], [10.06, 10.165, 12.555], [0.881, 4.979, 12.754], [9.336, 6.486, 6.16], [7.905, 10.429, 8.464], [3.888, 0.333, 10.646], [2.366, 6.455, 7.354], [0.948, 1.643, 6.11], [6.948, 8.102, 10.41], [6.21, 1.133, 9.944], [7.331, 5.355, 7.225], [1.288, 9.997, 15.019], [8.602, 1.874, 5.636], [4.059, 3.597, 10.069], [1.222, 7.476, 7.9], [6.362, 3.542, 5.576], [3.753, 7.246, 7.0], [2.174, 0.802, 6.79], [4.4, 6.294, 11.712], [5.979, 4.816, 6.506], [10.334, 9.829, 8.385], [5.356, 10.391, 7.675], [4.13, 4.898, 9.102], [1.809, 9.721, 6.762], [2.853, 6.714, 12.101], [4.163, 3.392, 11.716], [3.577, 0.885, 5.97], [9.347, 0.955, 10.382], [4.746, 4.815, 12.292], [9.618, 8.605, 12.199], [8.545, 7.534, 8.355], [8.098, 5.332, 22.727], [1.305, 1.602, 18.896], [2.846, 6.451, 23.024], [2.971, 6.557, 20.973], [1.289, 6.503, 19.079], [9.848, 1.199, 23.025], [6.494, 9.265, 20.584], [8.096, 7.858, 22.535], [9.896, 3.895, 19.996], [4.596, 3.867, 24.124], [4.588, 2.61, 22.54], [6.347, 7.823, 24.486], [2.846, 1.202, 23.025], [4.606, 4.103, 19.03], [6.348, 6.449, 23.018], [4.596, 9.116, 24.121], [2.849, 5.017, 24.553], [9.256, 6.967, 18.564], [7.114, 4.586, 15.989], [1.093, 7.857, 22.537], [8.084, 7.79, 20.236], [2.874, -0.027, 19.247], [4.417, 2.637, 20.429], [6.35, 5.015, 24.547], [1.094, 2.608, 22.542], [2.884, 1.333, 20.881], [6.429, 0.118, 19.13], [6.348, 1.2, 23.023], [9.847, 2.572, 24.495], [2.844, 7.824, 24.493], [6.346, -0.236, 24.55], [2.848, -0.234, 24.551], [4.596, 0.085, 22.731], [8.096, 2.607, 22.539], [7.242, 4.007, 18.903], [10.578, 5.819, 17.585], [8.206, 2.878, 20.278], [0.981, 2.87, 20.47], [4.724, 7.953, 20.464], [6.37, 6.714, 20.918], [4.374, 0.748, 14.794], [1.096, 9.113, 24.122], [8.097, 9.112, 24.12], [9.848, -0.238, 24.552], [4.218, 6.855, 18.857], [9.874, 9.214, 20.469], [5.984, 0.004, 17.077], [9.805, 0.152, 19.063], [9.799, 6.742, 20.996], [8.097, 0.083, 22.733], [2.955, 5.391, 19.324], [5.136, 7.728, 17.201], [9.846, 7.821, 24.49], [0.94, 7.931, 20.448], [5.326, 2.775, 16.703], [8.098, 3.866, 24.12], [6.293, 1.71, 20.748], [9.846, 5.015, 24.549], [2.847, -0.001, 17.156], [1.097, 3.864, 24.126], [2.715, 3.884, 20.678], [6.346, 2.575, 24.491], [3.407, 8.289, 16.293], [1.097, 0.081, 22.732], [1.099, 5.33, 22.733], [2.846, 2.574, 24.497], [9.849, 6.449, 23.02], [4.588, 7.86, 22.537], [9.894, 1.437, 20.812], [4.596, 5.334, 22.732], [8.135, 1.39, 18.956], [4.647, 9.307, 18.864], [9.483, 0.378, 15.087], [2.722, 2.359, 16.265], [6.016, 10.017, 12.029], [4.992, 5.773, 16.792], [9.065, 4.208, 13.44], [10.287, 0.967, 17.174], [9.078, 6.188, 16.134], [1.075, 7.136, 16.523], [8.278, 7.765, 16.96], [0.292, 7.587, 12.669], [8.137, 2.255, 15.268], [1.118, 9.311, 18.51], [6.83, 7.39, 18.384], [2.355, 1.62, 14.094], [5.907, 4.33, 17.528], [0.432, 2.348, 15.155], [9.981, 3.859, 16.828], [8.191, 9.43, 18.572], [0.959, 2.535, 17.027], [6.741, 8.008, 15.914], [8.69, 3.957, 15.345], [2.749, 9.046, 20.606], [1.558, 4.15, 18.105], [1.671, 8.96, 16.554], [9.594, 8.972, 16.309], [4.484, 1.008, 16.58]]}, "notes_on_the_results": {"known_limit": "Where our DFT code holds a lanthanide's 4f shell in the core, it uses pslibrary's PAW files with an added f projector. That projector was set by agreement with VASP, so a repeat in VASP isn't wholly independent. "}, "run_times": ["melt and quench of 2 cells with the learned potential PET-MAD, 64 runs (170 atoms): 3,091 to 5,997 s each on 4 vCPUs (AMD EPYC, Intel Xeon).", "r²SCAN relaxation in our DFT code, 128 runs (170 atoms): 136 to 836 s each on 16 vCPUs (AMD EPYC, Intel Xeon).", "HSE06 single point in our DFT code, 4 runs (170 atoms): 491 to 578 s each on 16 vCPUs (AMD EPYC)."]}